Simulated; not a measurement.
{"formula": "Ga3Al2P3S3", "space_group": "Pmm2", "property": "Pockels effect", "method": {"name": "r²SCAN perturbation theory for χ⁽²⁾, the Raman tensors, the Born charges and the vibrations at Γ, in a clamped cell at 0 K and at low optical frequency", "program": "The DFT code, with our own scripts for combining those by Veithen, Gonze and Ghosez's formula", "known_error": "In our tests on ten bulk crystals with gaps over 1.5 eV in r²SCAN, a main entry was typically 16% from the measured one and 0.6 to 1.3 times it, but three or four times off against films of AlN and GaN, and other entries were rougher."}, "notes": ["r is in Voigt's notation, with x, y and z along a, b and c. Symmetry gives the entries that aren't listed, and all change sign in the inverted crystal.", "Each largest value is over all polarisations of the light and directions of the field. The field's sense, which isn't given, is the one that makes r positive, and its parts' signs follow that.", "A field E changes the refractive index n by −n³rE/2.", "The remaining notes are on the crystal's structure and ground state.", "The gap in r²SCAN is typically 20 to 30% too narrow, by our tests."], "values": {"largest_r_pm_per_V": 1.93, "largest_n3r_pm_per_V": 33.7, "largest_n3r_over_the_permittivity_along_the_field_pm_per_V": 3.51, "of_the_largest_r": {"light_polarised": "at θ = 51° from z and φ = 0° from x", "field": "at θ = 54° from z and φ = 0° from x", "electrons_part_pm_per_V": 2.15, "ions_part_pm_per_V": -0.22, "clamped_permittivity_along_the_field": 9.68, "vibrations_that_give_most": [{"frequency_cm-1": 374, "part_pm_per_V": -0.26, "kinetic_energy": "71% on P and 25% on Ga"}, {"frequency_cm-1": 82, "part_pm_per_V": 0.17, "kinetic_energy": "73% on S and 17% on Ga"}, {"frequency_cm-1": 187, "part_pm_per_V": 0.14, "kinetic_energy": "33% on Ga, 33% on S, 23% on Al and 12% on P"}]}, "of_the_largest_n3r_over_the_permittivity": {"light_polarised": "at θ = 54° from z and φ = 0° from x", "field": "at θ = 45° from z and φ = 0° from x", "refractive_index": 2.597, "r_pm_per_V": 1.91, "electrons_part_pm_per_V": 2.13, "ions_part_pm_per_V": -0.22, "clamped_permittivity_along_the_field": 9.51, "vibrations_that_give_most": [{"frequency_cm-1": 374, "part_pm_per_V": -0.22, "kinetic_energy": "71% on P and 25% on Ga"}, {"frequency_cm-1": 187, "part_pm_per_V": 0.16, "kinetic_energy": "33% on Ga, 33% on S, 23% on Al and 12% on P"}]}, "r_pm_per_V": {"r51": 1.6, "r13": 1.5, "r23": -1.39, "r42": -1.24, "r33": 0.57}, "electrons_parts_pm_per_V": {"r51": 1.79, "r13": 1.74, "r23": -1.86, "r42": -1.74, "r33": 0.49}, "ions_parts_pm_per_V": {"r51": -0.19, "r13": -0.24, "r23": 0.47, "r42": 0.51, "r33": 0.08}, "refractive_indices_for_light_polarised": {"along a": 2.61, "along b": 2.493, "along c": 2.574}}, "structure": {"cell": {"a": 3.784, "b": 11.364, "c": 5.423}, "sites": [["Ga", "1a", 0, 0, 0], ["Ga", "2h", 0.5, 0.1678, 0.492], ["Al", "2g", 0, 0.344, 0.9824], ["P", "1c", 0.5, 0, 0.7445], ["P", "2g", 0, 0.1737, 0.2393], ["S", "1b", 0, 0.5, 0.2175], ["S", "2h", 0.5, 0.3362, 0.7348]], "relaxed_in": "r²SCAN", "starting_structure": "a calculated one, made by putting other elements into a structure from the Materials Project or the Crystallography Open Database and relaxing it with the learned potential PET-OMat"}, "ground_state": {"method": "r²SCAN", "program": "dft", "energy_above_hull_meV_per_atom": 37, "magnetic_order": "none"}, "notes_on_the_results": {"notes": ["The electrons' response keeps r²SCAN's own gap, which is about 2.2 eV on its k-mesh, though a mesh can miss the band edges. The cell is clamped, as above its acoustic resonances, so the part that a piezoelectric strain adds is left out.", "The product n³r is largest for about the same light and field as r."]}, "run_times": {"this_property": ["r²SCAN DFPT Raman tensors and χ⁽²⁾ with their ground state (11 atoms, 60 k-points, 280-point k-mesh for the density and further k-points of its own for the field's response): 3.4 min on 16 vCPUs (AMD EPYC).", "r²SCAN DFPT Γ-point phonons, permittivity and Born charges with their ground state (11 atoms, 64 k-points, further k-points of its own for the field's response): 59 s on 16 vCPUs (Intel Xeon).", "Together these used 71 vCPU-minutes."]}}